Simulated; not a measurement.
{"formula": "Ba8AuZn2", "space_group": "C2/m", "property": "Mössbauer parameters", "of": {"nucleus": "197Au"}, "method": {"name": "r²SCAN", "program": "dft", "known_error": "Those of linear gold(I) were 11 to 38% too small, and those of square-planar gold(III) up to 1.9 mm/s off, most of all where the measured one is near zero. These runs use the DFT code's usual PAW data, as the ground state did."}, "notes": ["The hyperfine field rests on the calculated magnetic order, leaves out its orbital and dipolar parts, which can be as large, and isn't given as a value. It has hardly been tested at this nucleus, and may be several times off.", "Spin–orbit coupling is left out, which can move the gradients at and beside Au. In our tests it moved some heavy elements' by next to nothing, and Bi's in Bi₂Se₃ by over half.", "The gradients are those of the magnetic state, whose order, uneven filling of the orbitals or slight distortion can give a site a gradient or an asymmetry that the structure's symmetry forbids.", "The line was fitted to shifts from −1.47 to +2.45 mm/s, so one outside that range may be further off.", "The remaining notes are on the crystal's structure and ground state.", "r²SCAN can give a metal moments that are too large, or that the real one lacks, and can choose the wrong order."], "structure": {"cell": {"a": 21.966, "b": 4.57, "c": 11.258, "beta": 93.25}, "sites": [["Ba", "4i", 0.0969, 0, 0.5434], ["Ba", "4i", 0.1511, 0, 0.9719], ["Ba", "4i", 0.2734, 0, 0.6849], ["Ba", "4i", 0.4908, 0, 0.7976], ["Au", "2a", 0, 0, 0], ["Zn", "4i", 0.3392, 0, 0.2592]], "relaxed_in": "r²SCAN", "starting_structure": "a calculated one from the Alexandria database"}, "values": {"sites": {"Au": {"isomer_shift_mm_per_s": null, "quadrupole_splitting_mm_per_s": -1.03, "Vzz_1e21_V_per_m2": -9.59, "asymmetry": 0.24, "Vzz_axis": "towards a neighbouring Ba", "contact_hyperfine_field_T": null}}}, "ground_state": {"method": "r²SCAN", "program": "dft", "energy_above_hull_meV_per_atom": null, "magnetic_order": "ferromagnetic", "kind_of_order_is_decided_in_this_method": false}, "notes_on_the_results": {"notes": ["The parameters are for atoms at rest. Velocities are for the γ ray of 77.3 keV. The splitting has the sign of eQVzz, for the ground level's tabulated quadrupole moment Q of +547 mb (Stone, IAEA, INDC(NDS)-0833, 2021).", "At Au the isomer shift comes out as +8.88 mm/s.", "At Au the calculation gives a contact hyperfine field of size 7.2 T.", "The isomer shift is against a source in Pt, from the density at the nucleus by a straight line that is fitted to the measured shifts of 12 sites. It misses those by nearly a fifth of their range, so the shift isn't given as a value.", "The remaining notes are on the crystal's structure and ground state.", "We don't give the energy above the hull, which is in doubt."]}, "run_times": {"this_property": ["r²SCAN single point with electric field gradients (11 atoms, 360 k-points, spin-polarised): 5.7 min on 16 vCPUs (Intel Xeon).", "r²SCAN single point with electric field gradients on a coarser k-mesh as a check (11 atoms, 150 k-points, spin-polarised): 98 s on 16 vCPUs (Intel Xeon).", "Together these used 2.0 vCPU-hours."]}}